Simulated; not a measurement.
{"formula": "Ca3Al2P4", "space_group": "Pnnm", "property": "large polarons", "method": {"name": "r²SCAN, by Fröhlich's model and Feynman's solution of it, from the band masses, the Born charges and the vibrations at Γ", "program": "dft", "known_error": "In our tests on six simple semiconductors and halides, the electrons' coupling lay within 20% of the value that follows from measurements in five (listed by Devreese, arXiv:cond-mat/0004497) and was half of it in CuCl (whose measured phonon we took from memory), and holes, edges of d or f bands and compounds of Pb, Bi or Po weren't tested."}, "notes": ["Masses are in electron masses, at the polar phonons' energy from each band edge, and α is the Fröhlich coupling. The model leaves out short-range forces, which can trap a carrier whatever its α.", "The remaining notes are on the crystal's structure and ground state.", "The gap in r²SCAN is typically 20 to 30% too narrow, by our tests."], "caution": "Some of these results are doubtful; see the notes after them.", "structure": {"cell": {"a": 6.6, "b": 15.237, "c": 3.987}, "sites": [["Ca", "2a", 0, 0, 0], ["Ca", "4g", 0.2902, 0.2002, 0], ["Al", "4g", 0.1226, 0.4182, 0], ["P", "4g", 0.234, 0.5667, 0], ["P", "4g", 0.2621, 0.8392, 0]], "relaxed_in": "r²SCAN", "starting_structure": "a calculated one from the Open Quantum Materials Database"}, "values": {"electron_frohlich_coupling": 0.836, "electron_polaron_binding_meV": 33, "electron_polaron_mass_m_e": 0.43, "hole_frohlich_coupling": 0.975, "hole_polaron_binding_meV": 38, "hole_polaron_mass_m_e": 0.61, "mean_longitudinal_polar_phonon_meV": 40}, "ground_state": {"method": "r²SCAN", "program": "dft", "energy_above_hull_meV_per_atom": 0, "magnetic_order": "none"}, "notes_on_the_results": {"notes": ["ε∞ is 7.59 and ε₀ is 14.1, and 1/ε∞ − 1/ε₀, as a mean over directions, is 0.0608. The longitudinal polar modes that screen most lie between 23 and 55 meV.", "Electrons, at Γ: the conductivity mass is 0.35, and α uses ⟨√m⟩² = 0.50. Summed over the polar modes, α is 0.84, and with a mean phonon of 39 meV the length √(ħ/2mω) is 13.9 Å. The polaron is bound by 33.2 meV, and its mass is 0.43. With the band's anisotropy, the coupling is taken to add to the polaron's mass as α = 1.15 would in a round band. By direction and band, the masses run from about 0.14 to 1.5 or more, so one mass stands for them only roughly.", "Holes, at Γ: the conductivity mass is 0.47, and α uses ⟨√m⟩² = 0.66. Summed over the polar modes, α is 0.97, and with a mean phonon of 39 meV the length √(ħ/2mω) is 12.2 Å. The polaron is bound by 38.3 meV, and its mass is 0.61. With the band's anisotropy, the coupling is taken to add to the polaron's mass as α = 1.39 would in a round band. By direction and band, the masses run from about 0.18 to 3.9 or more, so one mass stands for them only roughly.", "With so narrow a calculated gap, ε∞ and a light band's mass can be far off, and the polarons' values with them."]}, "run_times": {"this_property": ["r²SCAN DFPT Γ-point phonons, permittivity and Born charges with their ground state (18 atoms, 56 k-points, 231-point k-mesh for the density and further k-points of its own for the field's response): 3.2 min on 16 vCPUs (Intel Xeon).", "r²SCAN single point with band energies (18 atoms, 24 k-points, bands at 56 k-points): 11 s on 16 vCPUs (Intel Xeon).", "Together these used 54 vCPU-minutes."]}}